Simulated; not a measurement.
{"material": "amorphous Y₀.₈Si₀.₂O₁.₆ on monolayer WS₂", "family": "amorphous insulators on monolayer channels", "design": {"channel": "WS2", "host": "Y", "guest": "Si", "share": 0.2, "nitrogen": 0}, "what": "one periodic stack of amorphous Y₀.₈Si₀.₂O₁.₆ and monolayer WS₂, with two interfaces", "formula": "W12Y36H8O76S24Si9", "method": "A stack is periodic, with one perfect trigonal prismatic sheet of 12 formula units between the two faces of a film of the insulator. The film was melted and quenched alone by the learned potential PET-MAD, with every mass set to 25 u, and four hydrogens on each face, which extra anions balance (two H₂O in an oxide). Restraints kept it within 21 Å, the anions apart, and each hydrogen on an anion near its face. That potential, with D3's dispersion, laid the sheet on the film and set the stack's height. Then r²SCAN+rVV10 relaxed its atoms for up to about eight steps at Γ, and r²SCAN at one other k-point lined up the sheet and the film's middle by the potentials at their atoms. The insulator's edges are medians over 6 cells of the glass alone, which PET-MAD quenched and r²SCAN relaxed. They are from PBE0 with 1/ε∞ of exact exchange, in one snapshot of PET-MAD's zero-point and 300 K vibrations. The sheet is cut from the 2H crystal, as r²SCAN+rVV10 relaxes that. Its edges are the free sheet's in HSE06, each moved as spin–orbit coupling moves r²SCAN's. The code is our DFT code, but for the crystal, the spin–orbit shifts and the glass's ε∞, which are VASP's.", "check_against_measurements": {"summary": "This method failed its check, against 20 barriers for holes by photoemission on MoS₂ and WS₂ of one or more layers. A change of insulator was 1.31 eV off (root mean square), where 0.5 was allowed and predicting no change gives 1.28. The values were 1.0 eV off, and the worst, one each of TiO₂ and ZnO, 2.5 eV. Three changes of channel on silica were 0.95 eV off, against 0.57. Six conduction edges by internal photoemission were from 0.4 eV too low to 1.4 eV too high. These figures are from before hydrogen was tethered to the anions in the melt. The channel's gap, which the barrier for electrons subtracts, is unchecked, as are the density, the permittivity and the bonds.", "properties": {}}, "caveats": ["The barriers rest on the dipoles of the film's faces, which the potential and the assumed amount of hydrogen set, and the standard errors leave that out. The potential feels no long-range field, and nothing keeps a film unpolarised. So a stack's barriers are for the film's middle, between faces whose own can differ by 2 eV. An insulator that is grown on a sheet may meet it quite differently, and its screening of the sheet's gap isn't included.", "A stack has a gap if r²SCAN gives it over 0.3 eV at its one k-point. The others are averaged in, and the mean is unsound if they are the majority.", "By our own rule, a cell is partly crystallised if its cations' strongest Bragg peak is over half a perfect crystal's. Glassy ones have 0.15 to 0.4 of it, and some lie between.", "The hybrid's gaps of these glasses can miss those of real films by about 2 eV either way. Silica's is 9.9 eV against a measured 8.9 (Afanas'ev and Stesmans, 2000).", "The quick quench leaves defects in some films, such as molecules of water, or silicon with under four anions."], "against_photoemission": "This very pair wasn't compared. In the check's Y₂O₃ on monolayer WS₂, the barrier for holes is 1.40 eV below one group's measured value. This design may miss by another amount.", "this_stack": {"electron_barrier_ev": 2.856, "hole_barrier_ev": 1.325, "r2scan_gap_at_one_k_point_ev": 2.078}, "mean_of_all_stacks": {"electron_barrier_ev": 3.107, "hole_barrier_ev": 1.074, "percent_with_a_gap": 100.0}, "partly_crystallised": false, "strongest_bragg_peak_of_the_cations": 0.258, "closest_pair_across_without_hydrogen": {"atoms": "S–O", "angstrom": 2.84}, "hydrogens_on_no_anion": 0, "quench_ps": 14.7, "structure_from_learned_potential": {"lattice_angstrom": [[10.97, 0.0, 0.0], [-5.485, 9.5, 0.0], [0.0, 0.0, 25.139]], "sites_fractional": [["W", 0.1853, 0.6646, 0.0594], ["S", 0.854, 0.331, 0.9986], ["S", 0.8516, 0.3323, 0.1225], ["W", 0.3527, 0.9989, 0.059], ["S", 0.0188, 0.6649, 0.9972], ["S", 0.0193, 0.6654, 0.1218], ["W", 0.1869, 0.1639, 0.0606], ["S", 0.8538, 0.8346, 0.9977], ["S", 0.8523, 0.8315, 0.122], ["W", 0.353, 0.4987, 0.0594], ["S", 0.0221, 0.1673, 0.0009], ["S", 0.02, 0.1654, 0.1232], ["W", 0.5202, 0.8316, 0.0594], ["S", 0.1849, 0.4972, 0.9979], ["S", 0.188, 0.5007, 0.1223], ["W", 0.519, 0.3302, 0.0588], ["S", 0.1861, 0.9987, 0.9975], ["S", 0.1868, 0.9972, 0.1222], ["W", 0.6862, 0.6656, 0.0596], ["S", 0.3513, 0.331, 0.9972], ["S", 0.3542, 0.3315, 0.1205], ["W", 0.8527, 0.9988, 0.0607], ["S", 0.5197, 0.6647, 0.9972], ["S", 0.5197, 0.6655, 0.1214], ["W", 0.6853, 0.1647, 0.06], ["S", 0.353, 0.831, 0.9971], ["S", 0.353, 0.8324, 0.1208], ["W", 0.853, 0.4984, 0.0598], ["S", 0.5197, 0.1642, 0.9965], ["S", 0.5182, 0.1647, 0.1215], ["W", 0.0196, 0.8319, 0.0597], ["S", 0.6865, 0.4982, 0.9979], ["S", 0.6842, 0.4972, 0.1209], ["W", 0.0202, 0.333, 0.0613], ["S", 0.6873, 0.999, 0.9981], ["S", 0.6848, 0.9978, 0.1222], ["Y", 0.8123, 0.538, 0.4115], ["Y", 0.9797, 0.3314, 0.6076], ["O", 0.334, 0.7446, 0.5815], ["Y", 0.9293, 0.3448, 0.4741], ["Y", 0.2221, 0.8404, 0.313], ["Y", 0.8343, 0.7989, 0.2957], ["O", 0.0026, 0.4726, 0.7932], ["O", 0.0486, 0.6547, 0.3627], ["O", 0.9026, 0.0957, 0.9009], ["O", 0.5957, 0.8478, 0.6085], ["O", 0.257, 0.8204, 0.4799], ["Y", 0.602, 0.6559, 0.6376], ["O", 0.568, 0.2902, 0.2781], ["O", 0.1011, 0.7515, 0.8409], ["O", 0.4413, 0.0122, 0.2986], ["Y", 0.9134, 0.2095, 0.3446], ["Y", 0.8911, 0.2221, 0.8347], ["O", 0.2549, 0.9523, 0.392], ["Y", 0.8929, 0.7684, 0.5214], ["Y", 0.5321, 0.1964, 0.8307], ["O", 0.7242, 0.5872, 0.3426], ["O", 0.8056, 0.1289, 0.652], ["O", 0.401, 0.5939, 0.6733], ["O", 0.9529, 0.5206, 0.6035], ["O", 0.1857, 0.1607, 0.7208], ["Y", 0.7525, 0.4277, 0.5535], ["Si", 0.9543, 0.4021, 0.7342], ["O", 0.7803, 0.3496, 0.8713], ["O", 0.2605, 0.7228, 0.244], ["Si", 0.5664, 0.1708, 0.3141], ["Y", 0.6477, 0.3902, 0.7121], ["Y", 0.1242, 0.6568, 0.5434], ["O", 0.4076, 0.4781, 0.3393], ["Y", 0.1995, 0.1899, 0.8104], ["O", 0.4087, 0.2917, 0.8562], ["O", 0.1754, 0.796, 0.6855], ["Y", 0.9641, 0.6957, 0.6512], ["O", 0.663, 0.8451, 0.8823], ["Si", 0.8116, 0.7856, 0.731], ["O", 0.5561, 0.1974, 0.3774], ["O", 0.7591, 0.6263, 0.5855], ["O", 0.7031, 0.632, 0.4624], ["O", 0.3607, 0.9639, 0.8712], ["O", 0.8409, 0.8651, 0.3896], ["O", 0.2587, 0.0119, 0.7892], ["O", 0.684, 0.3374, 0.4635], ["O", 0.7271, 0.8706, 0.7207], ["Si", 0.0605, 0.5156, 0.3693], ["Y", 0.5181, 0.5056, 0.8343], ["Si", 0.4747, 0.2735, 0.6112], ["Y", 0.5738, 0.908, 0.3147], ["O", 0.1368, 0.9793, 0.4755], ["Y", 0.5623, 0.4784, 0.2765], ["O", 0.058, 0.8073, 0.576], ["O", 0.8367, 0.751, 0.7909], ["O", 0.4798, 0.6162, 0.5598], ["O", 0.5879, 0.8635, 0.3972], ["Y", 0.7565, 0.95, 0.4593], ["O", 0.6177, 0.2683, 0.6272], ["O", 0.5912, 0.7248, 0.2952], ["O", 0.0869, 0.4385, 0.5345], ["Y", 0.9562, 0.083, 0.7024], ["O", 0.5141, 0.3362, 0.5521], ["O", 0.3827, 0.466, 0.2286], ["Y", 0.3506, 0.7605, 0.6755], ["Y", 0.2915, 0.0236, 0.703], ["Y", 0.2346, 0.5228, 0.7997], ["O", 0.1005, 0.1918, 0.3658], ["O", 0.4338, 0.8216, 0.761], ["O", 0.4031, 0.6235, 0.8532], ["Y", 0.3696, 0.7429, 0.4304], ["Si", 0.4824, 0.7649, 0.5603], ["Y", 0.5957, 0.6581, 0.3855], ["O", 0.9093, 0.975, 0.5224], ["O", 0.4214, 0.5827, 0.4426], ["O", 0.7604, 0.6424, 0.8838], ["O", 0.8665, 0.154, 0.4289], ["Y", 0.313, 0.5696, 0.2853], ["Si", 0.529, 0.2424, 0.4352], ["O", 0.8986, 0.3949, 0.386], ["O", 0.7985, 0.2463, 0.5482], ["Y", 0.0687, 0.9915, 0.3861], ["O", 0.524, 0.175, 0.743], ["O", 0.6447, 0.067, 0.8212], ["O", 0.926, 0.5741, 0.4908], ["O", 0.1535, 0.5121, 0.4197], ["O", 0.8487, 0.2355, 0.7466], ["O", 0.4244, 0.1009, 0.4704], ["Si", 0.2053, 0.9205, 0.8451], ["O", 0.7599, 0.6402, 0.2316], ["O", 0.7349, 0.6327, 0.6997], ["O", 0.6604, 0.437, 0.7956], ["O", 0.877, 0.4797, 0.7076], ["O", 0.3452, 0.7377, 0.3433], ["O", 0.4861, 0.396, 0.6532], ["Y", 0.1409, 0.1233, 0.5479], ["Y", 0.4788, 0.8532, 0.8466], ["O", 0.247, 0.2936, 0.4939], ["O", 0.1033, 0.2248, 0.6215], ["Y", 0.6365, 0.0706, 0.6004], ["O", 0.4787, 0.9861, 0.666], ["O", 0.4652, 0.3459, 0.4265], ["Y", 0.8841, 0.9043, 0.8593], ["O", 0.0937, 0.4413, 0.3191], ["O", 0.5431, 0.8603, 0.507], ["Y", 0.2659, 0.368, 0.4081], ["O", 0.9558, 0.878, 0.6956], ["O", 0.0569, 0.8974, 0.3081], ["O", 0.3218, 0.1365, 0.616], ["O", 0.9495, 0.0643, 0.7931], ["O", 0.0902, 0.4167, 0.7013], ["O", 0.115, 0.9905, 0.8707], ["O", 0.1218, 0.3302, 0.8403], ["O", 0.3511, 0.4228, 0.7696], ["Y", 0.4783, 0.4739, 0.5015], ["Y", 0.2777, 0.3688, 0.6824], ["Y", 0.882, 0.5784, 0.8271], ["O", 0.7044, 0.1501, 0.3103], ["Y", 0.6275, 0.0299, 0.7333], ["O", 0.8323, 0.0081, 0.2873], ["Si", 0.27, 0.9632, 0.4564], ["H", 0.2541, 0.7366, 0.2065], ["H", 0.3598, 0.4302, 0.1928], ["H", 0.8352, 0.0418, 0.2516], ["H", 0.813, 0.6122, 0.2094], ["H", 0.7836, 0.3462, 0.9096], ["H", 0.9981, 0.1566, 0.9127], ["H", 0.7526, 0.6148, 0.9207], ["H", 0.6216, 0.7651, 0.9058]]}, "structure_after_r2scan": {"lattice_angstrom": [[10.97, 0.0, 0.0], [-5.485, 9.5, 0.0], [0.0, 0.0, 25.139]], "sites_fractional": [["W", 0.2343, 0.6589, 0.0559], ["S", 0.901, 0.3241, 0.9942], ["S", 0.9011, 0.3254, 0.1193], ["W", 0.4007, 0.9916, 0.0564], ["S", 0.0674, 0.6588, 0.9935], ["S", 0.0678, 0.6592, 0.1185], ["W", 0.2349, 0.1579, 0.0573], ["S", 0.9008, 0.8272, 0.9941], ["S", 0.9013, 0.8254, 0.119], ["W", 0.4007, 0.4915, 0.0569], ["S", 0.0696, 0.1584, 0.9955], ["S", 0.0681, 0.159, 0.1197], ["W", 0.5676, 0.8251, 0.0572], ["S", 0.2343, 0.4912, 0.9938], ["S", 0.2333, 0.493, 0.1186], ["W", 0.5671, 0.3243, 0.0568], ["S", 0.2348, 0.9928, 0.9939], ["S", 0.2342, 0.9905, 0.1193], ["W", 0.7342, 0.659, 0.0568], ["S", 0.4004, 0.3246, 0.9944], ["S", 0.4017, 0.3246, 0.1192], ["W", 0.9006, 0.9926, 0.0572], ["S", 0.5667, 0.658, 0.9946], ["S", 0.5678, 0.6582, 0.1195], ["W", 0.7339, 0.1581, 0.057], ["S", 0.4023, 0.8256, 0.9937], ["S", 0.4002, 0.8249, 0.1189], ["W", 0.9017, 0.4917, 0.0565], ["S", 0.5676, 0.1582, 0.9939], ["S", 0.5667, 0.1577, 0.1192], ["W", 0.068, 0.8261, 0.0562], ["S", 0.734, 0.4908, 0.9948], ["S", 0.7348, 0.4915, 0.1187], ["W", 0.0678, 0.3252, 0.0568], ["S", 0.7335, 0.9916, 0.9952], ["S", 0.7339, 0.9919, 0.12], ["Y", 0.7994, 0.538, 0.4126], ["Y", 0.9703, 0.3349, 0.6089], ["O", 0.3227, 0.7479, 0.5832], ["Y", 0.9186, 0.3467, 0.4755], ["Y", 0.2051, 0.8365, 0.3133], ["Y", 0.8166, 0.7922, 0.2965], ["O", 0.0008, 0.4799, 0.7968], ["O", 0.0338, 0.6521, 0.364], ["O", 0.8976, 0.1092, 0.9019], ["O", 0.5872, 0.8496, 0.6077], ["O", 0.2436, 0.82, 0.481], ["Y", 0.5872, 0.6542, 0.6376], ["O", 0.5523, 0.2859, 0.2774], ["O", 0.0856, 0.7619, 0.8406], ["O", 0.4255, 0.0081, 0.2991], ["Y", 0.898, 0.2068, 0.3463], ["Y", 0.8783, 0.2343, 0.8348], ["O", 0.2399, 0.9479, 0.3923], ["Y", 0.8773, 0.7678, 0.5218], ["Y", 0.5179, 0.2011, 0.8286], ["O", 0.7082, 0.5832, 0.3435], ["O", 0.7954, 0.1337, 0.6561], ["O", 0.3873, 0.5961, 0.6739], ["O", 0.9386, 0.5213, 0.6068], ["O", 0.1763, 0.1639, 0.7224], ["Y", 0.7403, 0.4292, 0.5549], ["Si", 0.9451, 0.4193, 0.7367], ["O", 0.7716, 0.3619, 0.8702], ["O", 0.2295, 0.7089, 0.2446], ["Si", 0.551, 0.1674, 0.3142], ["Y", 0.6473, 0.3915, 0.7118], ["Y", 0.1122, 0.6609, 0.5454], ["O", 0.3907, 0.4742, 0.3404], ["Y", 0.1905, 0.1998, 0.8117], ["O", 0.3998, 0.3003, 0.8565], ["O", 0.1675, 0.8048, 0.6856], ["Y", 0.9553, 0.704, 0.6521], ["O", 0.6563, 0.8572, 0.8843], ["Si", 0.7939, 0.7878, 0.7303], ["O", 0.5421, 0.1971, 0.3775], ["O", 0.7477, 0.6279, 0.5865], ["O", 0.6871, 0.6276, 0.4636], ["O", 0.3458, 0.9662, 0.8746], ["O", 0.8254, 0.8602, 0.3915], ["O", 0.2554, 0.0252, 0.7925], ["O", 0.6695, 0.3368, 0.4644], ["O", 0.7111, 0.8738, 0.7201], ["Si", 0.0444, 0.512, 0.3703], ["Y", 0.5118, 0.5119, 0.8326], ["Si", 0.4639, 0.2752, 0.6132], ["Y", 0.5598, 0.9055, 0.3156], ["O", 0.123, 0.9789, 0.4754], ["Y", 0.5427, 0.4723, 0.279], ["O", 0.0456, 0.8123, 0.5756], ["O", 0.8221, 0.7594, 0.7906], ["O", 0.4644, 0.6153, 0.5606], ["O", 0.5734, 0.8605, 0.3979], ["Y", 0.7414, 0.9502, 0.4604], ["O", 0.6087, 0.2707, 0.628], ["O", 0.5746, 0.7206, 0.2963], ["O", 0.0762, 0.4435, 0.5362], ["Y", 0.9505, 0.085, 0.6999], ["O", 0.5024, 0.3394, 0.5542], ["O", 0.3667, 0.4619, 0.2287], ["Y", 0.3407, 0.7656, 0.6777], ["Y", 0.2861, 0.0313, 0.7051], ["Y", 0.2263, 0.5287, 0.8056], ["O", 0.0844, 0.1888, 0.3672], ["O", 0.4219, 0.8282, 0.7633], ["O", 0.402, 0.6331, 0.8561], ["Y", 0.354, 0.7412, 0.4307], ["Si", 0.4694, 0.7655, 0.5609], ["Y", 0.5806, 0.655, 0.3873], ["O", 0.8956, 0.9748, 0.5229], ["O", 0.4051, 0.5804, 0.4433], ["O", 0.744, 0.6459, 0.8813], ["O", 0.854, 0.1542, 0.4306], ["Y", 0.2976, 0.5668, 0.2866], ["Si", 0.5154, 0.2426, 0.4354], ["O", 0.8828, 0.3923, 0.3876], ["O", 0.7889, 0.2478, 0.5498], ["Y", 0.0522, 0.988, 0.3867], ["O", 0.508, 0.1782, 0.742], ["O", 0.6337, 0.0741, 0.823], ["O", 0.9131, 0.5738, 0.4925], ["O", 0.1379, 0.5095, 0.4208], ["O", 0.8123, 0.2635, 0.7485], ["O", 0.4106, 0.1003, 0.4702], ["Si", 0.1939, 0.9294, 0.847], ["O", 0.7369, 0.6329, 0.2316], ["O", 0.7181, 0.6339, 0.7005], ["O", 0.6464, 0.4386, 0.7941], ["O", 0.8846, 0.5194, 0.7162], ["O", 0.3319, 0.7361, 0.3431], ["O", 0.475, 0.3959, 0.6559], ["Y", 0.1284, 0.119, 0.5493], ["Y", 0.4693, 0.8624, 0.8483], ["O", 0.2322, 0.2916, 0.4957], ["O", 0.0899, 0.2226, 0.6234], ["Y", 0.6287, 0.0725, 0.6023], ["O", 0.4729, 0.9893, 0.6675], ["O", 0.4501, 0.3449, 0.427], ["Y", 0.8731, 0.9164, 0.857], ["O", 0.0785, 0.4379, 0.3203], ["O", 0.5271, 0.8568, 0.5065], ["Y", 0.2495, 0.3649, 0.4095], ["O", 0.94, 0.8795, 0.6956], ["O", 0.0389, 0.8921, 0.3092], ["O", 0.3117, 0.137, 0.6177], ["O", 0.9332, 0.0789, 0.7912], ["O", 0.0678, 0.4124, 0.7021], ["O", 0.1031, 0.0008, 0.8716], ["O", 0.1108, 0.334, 0.8452], ["O", 0.3342, 0.4273, 0.7714], ["Y", 0.4619, 0.472, 0.5025], ["Y", 0.2669, 0.3725, 0.6845], ["Y", 0.8718, 0.5866, 0.8226], ["O", 0.6893, 0.1473, 0.3104], ["Y", 0.6212, 0.0362, 0.7345], ["O", 0.8171, 0.0028, 0.2901], ["Si", 0.2561, 0.9621, 0.4566], ["H", 0.1968, 0.7018, 0.2087], ["H", 0.3461, 0.428, 0.1929], ["H", 0.8185, 0.0383, 0.2549], ["H", 0.7884, 0.5972, 0.2125], ["H", 0.7694, 0.365, 0.9085], ["H", 0.997, 0.1751, 0.9066], ["H", 0.7382, 0.6177, 0.9179], ["H", 0.6073, 0.7624, 0.898]]}, "definitions": "The barrier for holes is the channel's valence edge less the insulator's, and that for electrons is the insulator's conduction edge less the channel's. By our own rule, the glass's valence edge passes over one filled level for every 20 anions, which in oxides usually puts it 0.2 to 0.7 eV under the highest, and with nitrogen can put it further. Its conduction edge passes over up to as many empty levels that are spread over fewer than ten atoms.", "run_times": ["r²SCAN and HSE06 on the channel in our DFT code, 2 runs (3 to 12 atoms): 22 to 28 s each on 16 vCPUs (AMD EPYC, Intel Xeon).", "melt, quench and vibrations of the glass with PET-MAD, 6 runs (104 atoms): 2,905 to 3,006 s each on 4 vCPUs (AMD EPYC).", "r²SCAN relaxation of the glass in our DFT code, 6 runs (104 atoms): 149 to 583 s each on 16 vCPUs (AMD EPYC, Intel Xeon).", "levels of the glass in our DFT code, once with HSE06 and twice with dielectric-dependent PBE0, 6 runs (104 atoms): 224 to 432 s each on 16 vCPUs (AMD EPYC, Intel Xeon).", "melt and quench of the film with PET-MAD, 16 runs (129 atoms): 1,151 to 1,477 s each on 4 vCPUs (AMD EPYC, Intel Xeon).", "relaxation of the sheet on the film with PET-MAD and D3, 16 runs (165 atoms): 363 to 841 s each on 4 vCPUs (AMD EPYC).", "r²SCAN+rVV10 relaxation of the stack in our DFT code, 16 runs (165 atoms): 59 to 158 s each on 16 vCPUs (AMD EPYC, Intel Xeon)."]}